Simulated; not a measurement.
{"material": "amorphous SiO₂/largely crystalline HfO₂ with an oxide layer of 50% La and 50% Pm", "family": "dipole layers between amorphous silica and largely crystalline hafnia", "design": {"dopant": "La", "codopant": "Pm", "share": 50}, "added_cations_1e14_per_cm2": {"La": 3.63, "Pm": 3.63}, "method": "Learned potentials made this structure. NEP89 quenched the two films, and PET-MAD relaxed them, and then, with every mass set to 25 u, melted the middle of the stack at 5000 K, held it at 3200 K for 4.5 ps, cooled it to 1400 K in 9 ps and then to 100 K, and relaxed it. r²SCAN in our DFT code at 500 eV (PAW, Γ point, dipole correction) then relaxed it for up to 12 steps, towards 0.12 eV/Å. Atoms tagged 0 stayed where the potentials put them, and those tagged 2 moved as one body. The undoped stacks' and crystalline oxides' values were calculated beforehand in our DFT code, with the same PAW files. A threshold shift is the vacuum step of a blank, which is the same stack with a layer of HfO₂, less this stack's. The learned potential is poor for open 4f shells, so it melted La in place of Pm, and only the DFT relaxation tells the two apart. There Pm is trivalent, with its 4f electrons held in the core, so their levels are left out of the gap.", "check_against_measurements": "This method missed its check: for six elements, differences between mean shifts were 0.32 V off, where 0.25 was allowed and predicting no change gives 0.44. That supports a large change's direction, and not its size. The other quantities are unchecked. No measured shift was compared for Pm.", "limits": "There is no silicon channel, gate metal or fixed charge, and the layer was put at the interface by hand. The potentials have no explicit long-range electrostatics. PET-MAD's energies favour large dipoles more than r²SCAN's do, so it probably exaggerates differences between layers. The slab's free faces can set its gap. The melt's height is fixed by an assumed volume for each oxide, which the added thickness mostly repeats.", "note": "This is one small glass. Its step scatters from glass to glass by 0.6 to 1.2 V, depending on the layer, so only the mean of many is a prediction. A state's shares are as our DFT code divides it among the atoms, and another division would give other shares.", "caution": "Some of these results are doubtful; see the notes after them.", "zero_of_the_shifts": "The blank only adds HfO₂ to HfO₂, which should shift nothing, yet its vacuum step lies 0.26 ± 0.05 V from that of the stack with no layer, for an unknown cause. So the zero of these shifts is unsure by about that much, and those from the blank were mostly more negative than the measured ones.", "threshold_shift_of_all_cells_V": {"mean": -0.675, "standard_error": 0.064, "cells": 128, "mean_from_the_stack_with_no_layer": -0.411}, "r2SCAN": {"vacuum_step_hafnia_less_silica_eV": -0.397, "slab_gap_eV": 4.016, "highest_filled_state_shares": {"O": 0.95, "Si": 0.0, "Hf": 0.05, "La": 0.0, "Pm": 0.0}, "lowest_empty_state_shares": {"O": 0.41, "Si": 0.0, "Hf": 0.41, "La": 0.01, "Pm": 0.17}, "threshold_shift_V": -1.393, "largest_force_left_eV_per_angstrom": 0.872, "dopants": {"La": {"effective_coordination_number": 5.12, "oxygen_bond_angstrom": 2.443, "share_of_its_oxygens_on_Si": 0.39, "share_of_its_oxygens_on_Hf": 0.72}, "Pm": {"effective_coordination_number": 6.0, "oxygen_bond_angstrom": 2.405, "share_of_its_oxygens_on_Si": 0.5, "share_of_its_oxygens_on_Hf": 0.59}}, "Si_O_Si_bridges": 43, "oxygens_on_one_Si": 11, "O_O_bonds": 0}, "structure_from_the_learned_potentials": {"cell_angstrom": [10.5, 10.5, 30.0], "elements": "O O Si O Si O Si O O O O Si O Si O O Si O O O O O O Si O O O O Si O O O Si Si Si O O Si O O Si O Si O O Si Si O O Si O Si Si O Si Si O O O O O O O O O O O Si O O Si Si Hf O O Hf O Hf Hf O O O O O O Hf O Hf O O O O O Hf Hf O Hf Hf O O Hf Hf O O Hf Hf Hf O O Hf O Hf O O O O O O Hf Hf O O O Hf O Hf O O O O O O O O O O O O Hf O O O Hf Hf La O O La O O La Pm O La O O Pm Pm O O Pm O O O", "tags": "11100011000100101010111111001111011110100100110001010000101110011011010122222211221222221121222212211121121121211122221212121121112111112112112111111111111111111111", "positions_angstrom": [[7.771, 6.552, 12.042], [3.213, 5.77, 9.939], [1.335, 7.97, 11.495], [10.055, 2.446, 9.223], [4.059, 4.326, 6.272], [10.076, 6.903, 8.064], [3.269, 5.693, 11.535], [8.61, 9.155, 12.277], [9.13, 8.247, 6.186], [6.52, 6.773, 8.027], [8.006, 0.011, 6.118], [4.648, 8.117, 11.582], [5.602, 4.932, 6.207], [1.937, 6.441, 5.965], [1.356, 7.655, 9.925], [5.473, 0.71, 6.855], [7.77, 4.985, 11.515], [7.048, 4.171, 8.259], [7.33, 2.463, 10.712], [9.766, 10.467, 7.971], [9.244, 0.292, 10.396], [5.538, 8.13, 10.188], [4.558, 6.508, 12.073], [3.603, 2.091, 9.499], [5.252, 8.891, 12.848], [10.263, 7.331, 11.741], [3.003, 5.303, 5.427], [2.064, 6.485, 7.59], [9.73, 10.308, 11.847], [8.483, 6.965, 14.811], [2.596, 3.338, 9.66], [6.415, 4.791, 10.619], [3.913, 1.186, 6.699], [8.732, 7.719, 11.464], [6.533, 3.422, 9.676], [3.736, 2.748, 15.946], [1.971, 6.5, 12.156], [9.46, 9.825, 6.481], [5.114, 2.626, 9.374], [7.665, 1.368, 8.312], [1.809, 9.397, 6.222], [8.187, 7.883, 9.927], [6.841, 5.403, 7.204], [6.835, 9.361, 8.231], [9.529, 1.009, 12.902], [10.367, 3.825, 10.031], [6.793, 7.977, 9.086], [0.389, 10.054, 5.697], [3.007, 0.001, 5.989], [4.515, 1.442, 15.387], [3.948, 2.685, 5.98], [2.447, 4.789, 8.902], [1.074, 7.456, 8.425], [0.328, 6.162, 5.66], [9.141, 1.09, 8.987], [9.542, 6.713, 6.538], [8.582, 2.67, 14.828], [3.537, 4.511, 7.753], [3.048, 8.631, 11.492], [3.45, 0.227, 15.791], [0.804, 4.79, 9.06], [3.166, 1.264, 8.145], [1.465, 8.93, 7.785], [9.098, 4.689, 10.567], [3.137, 4.191, 12.148], [2.218, 7.992, 5.46], [0.724, 3.347, 11.324], [7.175, 0.601, 16.956], [8.254, 5.712, 6.424], [3.135, 1.572, 11.02], [6.946, 0.243, 7.361], [2.222, 2.837, 11.762], [9.877, 8.734, 24.136], [2.873, 2.237, 22.567], [8.122, 4.641, 24.563], [8.126, 0.827, 23.048], [9.871, 2.239, 22.564], [4.624, 0.827, 23.051], [0.017, 2.346, 14.333], [1.552, 3.377, 20.75], [2.874, 7.485, 22.551], [1.125, 9.879, 24.568], [0.187, 1.399, 18.26], [8.128, 9.883, 24.569], [9.875, 4.958, 22.748], [6.376, 8.736, 24.14], [6.374, 10.212, 22.759], [1.127, 6.073, 23.031], [9.081, 9.858, 20.093], [2.922, 1.697, 18.446], [4.622, 9.883, 24.573], [1.304, 0.682, 20.851], [9.88, 7.485, 22.548], [2.876, 3.49, 24.149], [6.374, 3.494, 24.144], [8.123, 2.197, 24.52], [10.324, 4.127, 20.748], [9.873, 3.492, 24.146], [9.876, 10.212, 22.752], [0.209, 4.385, 18.784], [5.747, 8.509, 18.477], [9.548, 2.983, 17.813], [4.626, 2.195, 24.524], [4.613, 1.191, 20.892], [2.796, 1.903, 20.392], [1.125, 0.826, 23.046], [0.165, 6.103, 17.808], [5.948, 3.989, 19.372], [1.125, 7.437, 24.507], [9.062, 7.87, 20.414], [1.125, 4.635, 24.564], [2.574, 7.212, 20.241], [7.75, 4.197, 12.917], [3.885, 8.478, 19.111], [6.375, 4.959, 22.743], [8.128, 7.443, 24.502], [6.37, 2.238, 22.564], [2.877, 4.956, 22.75], [1.788, 1.24, 16.853], [8.126, 6.076, 23.029], [9.549, 7.482, 18.565], [4.626, 4.64, 24.565], [7.09, 7.924, 19.903], [2.875, 8.734, 24.139], [1.048, 8.507, 20.226], [6.28, 5.831, 20.104], [1.121, 2.192, 24.521], [9.178, 4.819, 16.821], [1.967, 8.422, 14.436], [5.388, 8.447, 16.504], [6.377, 7.488, 22.55], [3.78, 6.12, 15.671], [6.541, 5.079, 15.329], [8.879, 3.002, 19.841], [8.178, 10.124, 16.173], [0.95, 5.985, 20.937], [4.628, 7.442, 24.502], [5.796, 6.421, 18.274], [0.386, 10.185, 19.381], [2.875, 10.21, 22.755], [0.762, 0.538, 15.048], [2.086, 6.53, 18.407], [4.625, 6.074, 23.029], [8.547, 4.929, 14.89], [5.019, 4.57, 16.918], [7.807, 1.954, 17.639], [0.674, 6.877, 16.081], [6.163, 7.356, 14.634], [10.46, 4.432, 14.122], [6.439, 10.444, 18.28], [2.958, 8.204, 16.691], [6.662, 1.926, 19.921], [6.014, 1.254, 15.998], [7.166, 1.933, 13.079], [0.633, 2.837, 16.251], [4.802, 1.394, 13.785], [1.841, 5.755, 14.444], [2.826, 10.319, 13.377], [8.29, 5.886, 20.89], [1.209, 9.743, 17.455], [10.083, 8.956, 15.405], [4.48, 6.217, 20.865], [1.841, 2.144, 13.177], [0.748, 9.596, 11.882]]}, "structure_after_r2SCAN": {"cell_angstrom": [10.5, 10.5, 30.0], "elements": "O O Si O Si O Si O O O O Si O Si O O Si O O O O O O Si O O O O Si O O O Si Si Si O O Si O O Si O Si O O Si Si O O Si O Si Si O Si Si O O O O O O O O O O O Si O O Si Si Hf O O Hf O Hf Hf O O O O O O Hf O Hf O O O O O Hf Hf O Hf Hf O O Hf Hf O O Hf Hf Hf O O Hf O Hf O O O O O O Hf Hf O O O Hf O Hf O O O O O O O O O O O O Hf O O O Hf Hf La O O La O O La Pm O La O O Pm Pm O O Pm O O O", "tags": "11100011000100101010111111001111011110100100110001010000101110011011010122222211221222221121222212211121121121211122221212121121112111112112112111111111111111111111", "positions_angstrom": [[7.797, 6.522, 12.028], [3.361, 5.748, 9.864], [1.388, 7.912, 11.557], [10.055, 2.446, 9.223], [4.059, 4.326, 6.272], [10.076, 6.903, 8.064], [3.378, 5.614, 11.451], [8.671, 9.123, 12.254], [9.13, 8.247, 6.186], [6.52, 6.773, 8.027], [8.006, 0.011, 6.118], [4.686, 8.066, 11.591], [5.602, 4.932, 6.207], [1.937, 6.441, 5.965], [1.341, 7.644, 9.935], [5.473, 0.71, 6.855], [7.835, 4.944, 11.517], [7.048, 4.171, 8.259], [7.4, 2.424, 10.66], [9.766, 10.467, 7.971], [9.203, 0.249, 10.36], [5.567, 8.119, 10.199], [4.615, 6.45, 12.063], [3.666, 2.06, 9.481], [5.253, 8.818, 12.883], [10.296, 7.283, 11.778], [3.003, 5.303, 5.427], [2.064, 6.485, 7.59], [9.787, 10.268, 11.778], [8.696, 6.749, 14.746], [2.671, 3.316, 9.689], [6.464, 4.741, 10.646], [3.913, 1.186, 6.699], [8.776, 7.685, 11.447], [6.578, 3.397, 9.668], [4.224, 2.199, 16.304], [2.005, 6.323, 11.951], [9.46, 9.825, 6.481], [5.165, 2.604, 9.335], [7.665, 1.368, 8.312], [1.809, 9.397, 6.222], [8.199, 7.86, 9.918], [6.841, 5.403, 7.204], [6.835, 9.361, 8.231], [9.628, 0.995, 12.798], [10.418, 3.792, 10.056], [6.793, 7.977, 9.086], [0.389, 10.054, 5.697], [3.007, 0.001, 5.989], [4.776, 1.019, 15.359], [3.948, 2.685, 5.98], [2.486, 4.774, 8.918], [1.074, 7.456, 8.425], [0.328, 6.162, 5.66], [9.141, 1.09, 8.987], [9.542, 6.713, 6.538], [8.756, 2.517, 14.786], [3.537, 4.511, 7.753], [3.103, 8.567, 11.445], [3.589, -0.155, 15.518], [0.856, 4.757, 9.086], [3.166, 1.264, 8.145], [1.465, 8.93, 7.785], [9.164, 4.684, 10.573], [3.263, 4.112, 12.089], [2.218, 7.992, 5.46], [0.797, 3.272, 11.323], [7.448, 0.171, 16.833], [8.254, 5.712, 6.424], [3.221, 1.493, 10.973], [6.946, 0.243, 7.361], [2.322, 2.774, 11.701], [10.311, 8.102, 23.937], [3.308, 1.605, 22.368], [8.557, 4.009, 24.364], [8.56, 0.195, 22.849], [10.306, 1.607, 22.366], [5.059, 0.195, 22.852], [0.182, 2.201, 14.22], [2.022, 2.753, 20.385], [3.308, 6.853, 22.352], [1.56, 9.247, 24.369], [0.229, 0.844, 17.937], [8.563, 9.251, 24.37], [10.31, 4.326, 22.549], [6.81, 8.104, 23.941], [6.808, 9.58, 22.56], [1.561, 5.441, 22.832], [9.616, 9.339, 19.888], [2.78, 0.438, 18.425], [5.056, 9.251, 24.375], [1.641, 0.097, 20.768], [10.315, 6.853, 22.349], [3.31, 2.858, 23.95], [6.809, 2.862, 23.945], [8.557, 1.565, 24.321], [10.781, 3.526, 20.524], [10.308, 2.86, 23.948], [10.311, 9.58, 22.553], [0.558, 3.838, 18.58], [6.133, 8.106, 18.421], [9.74, 2.553, 17.628], [5.061, 1.563, 24.325], [5.055, 0.621, 20.644], [3.186, 1.196, 20.215], [1.56, 0.194, 22.848], [0.569, 5.583, 17.621], [6.302, 3.576, 19.203], [1.559, 6.805, 24.308], [9.529, 7.37, 20.246], [1.56, 4.003, 24.365], [3.005, 6.62, 20.064], [7.874, 4.134, 12.899], [4.25, 7.975, 18.993], [6.81, 4.327, 22.544], [8.562, 6.811, 24.303], [6.805, 1.606, 22.365], [3.311, 4.324, 22.551], [1.851, 0.734, 16.592], [8.56, 5.444, 22.83], [9.931, 6.864, 18.427], [5.061, 4.008, 24.366], [7.541, 7.497, 19.782], [3.309, 8.102, 23.94], [1.493, 7.95, 19.886], [6.731, 5.394, 19.951], [1.555, 1.56, 24.322], [9.472, 4.483, 16.734], [1.704, 8.115, 13.77], [5.65, 8.108, 16.475], [6.811, 6.856, 22.351], [3.945, 5.994, 15.368], [6.734, 4.876, 15.323], [9.222, 2.496, 19.675], [8.55, 9.746, 16.148], [1.409, 5.368, 20.736], [5.063, 6.81, 24.303], [6.22, 6.044, 18.148], [0.879, 9.725, 19.122], [3.309, 9.578, 22.556], [0.932, 0.246, 14.802], [2.579, 5.916, 18.2], [5.06, 5.442, 22.83], [8.734, 4.718, 14.861], [5.099, 4.398, 16.819], [7.91, 1.64, 17.429], [1.01, 6.627, 15.989], [6.33, 7.129, 14.519], [10.674, 4.263, 14.085], [6.775, 10.069, 18.222], [3.245, 7.845, 16.702], [7.011, 1.569, 19.732], [6.274, 0.482, 15.727], [7.247, 1.85, 13.019], [0.878, 2.478, 16.132], [4.931, 1.341, 13.772], [1.964, 5.764, 14.18], [2.822, 10.212, 13.214], [8.714, 5.364, 20.708], [1.289, 9.204, 17.038], [10.322, 8.561, 15.246], [4.892, 5.67, 20.679], [1.997, 2.02, 13.102], [0.8, 9.601, 11.729]]}, "notes_on_the_results": {"known_limit": "Where our DFT code holds a lanthanide's 4f shell in the core, it uses pslibrary's PAW files with an added f projector. That projector was set by agreement with VASP, so a repeat in VASP isn't wholly independent. "}, "run_times": ["melt and quench of 2 cells with the learned potential PET-MAD, 64 runs (164 atoms): 2,078 to 4,706 s each on 4 vCPUs (AMD EPYC, Intel Xeon).", "r²SCAN relaxation in our DFT code, 128 runs (164 atoms): 149 to 1,070 s each on 16 vCPUs (AMD EPYC, Intel Xeon).", "HSE06 single point in our DFT code, 4 runs (164 atoms): 526 to 915 s each on 16 vCPUs (AMD EPYC, Intel Xeon)."]}